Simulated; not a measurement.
{"formula": "Ce3Pd3Bi4", "space_group": "I-43d", "property": "a calculation that gave no result", "of": {"calculation": "magnetocrystalline anisotropy", "settings": {"functional": "r2SCAN", "self-consistent": false}}, "method": {"name": "magnetocrystalline anisotropy, for the crystal as relaxed in r²SCAN+rVV10", "program": "dft"}, "notes": ["The remaining notes are on the crystal's structure and ground state.", "r²SCAN leaves the 4f electron of trivalent Ce at the Fermi level, which can make an insulator a metal. A partly filled 4f shell has several states in r²SCAN, and a calculation can end in one that is up to 0.1 eV per atom above the lowest.", "r²SCAN+rVV10 can give a metal moments that are too large, or that the real one lacks, and can choose the wrong order."], "caution": "The crystal's structure or ground state is in some doubt; see the notes after the results.", "structure": {"cell": {"a": 10.039}, "sites": [["Ce", "12a", 0.375, 0, 0.25], ["Pd", "12b", 0.875, 0, 0.25], ["Bi", "16c", 0.0843, 0.0843, 0.0843]], "relaxed_in": "r²SCAN+rVV10", "starting_structure": "a calculated one from the Materials Project"}, "ground_state": {"method": "r²SCAN+rVV10", "program": "dft", "energy_above_hull_meV_per_atom": 12, "magnetic_order": "ferrimagnetic", "kind_of_order_is_decided_in_this_method": false}, "notes_on_the_results": {"notes": ["The anisotropy is not settled, since the spins' response to spin–orbit coupling could not be solved.", "The remaining notes are on the crystal's structure and ground state.", "The magnetic order is undecided, since the lowest states are too close to rank with confidence.", "The magnetic order is in doubt, since the runs that ranked the orders may have filled the orbitals differently.", "In its magnetic order, a distortion shifts atoms by up to 0.01 Å, which is averaged out in the structure that is given."]}, "run_times": {"this_calculation": ["r²SCAN single point with force-theorem magnetic anisotropy, stopped by an error (20 atoms, 90 k-points, spin-polarised): 8.7 min on 16 vCPUs (AMD EPYC)."]}}